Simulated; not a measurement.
{"formula": "PdZn3Al12", "space_group": "P4/mmm", "property": "plasma frequency and Fermi velocity", "method": {"name": "r²SCAN", "program": "The DFT code and BoltzTraP2 26.3.1", "known_error": "In our tests on 28 metals, its plasma frequencies missed the measured ones by 13% in the median and were mostly too high, most of all in the magnets Fe and FeSn, at 1.7 and 2.6 times the measured."}, "notes": ["BoltzTraP2 interpolated the bands from 3750 irreducible k-points. The sums over the Fermi surface are at 300 K, without spin–orbit coupling. The plasma frequency is Drude's, unscreened. All electrons are taken to have one mean free path λ, which isn't calculated. Correlations that make electrons heavier are left out."], "structure": {"cell": {"a": 3.972, "c": 15.751}, "sites": [["Pd", "1a", 0, 0, 0], ["Zn", "1b", 0, 0, 0.5], ["Zn", "2g", 0, 0, 0.2505], ["Al", "1c", 0.5, 0.5, 0], ["Al", "1d", 0.5, 0.5, 0.5], ["Al", "2h", 0.5, 0.5, 0.2473], ["Al", "4i", 0, 0.5, 0.1216], ["Al", "4i", 0, 0.5, 0.3752]], "relaxed_in": "r²SCAN", "starting_structure": "a calculated one from the Alexandria database"}, "values": {"plasma_frequency_eV": 8.59, "rms_fermi_velocity_1e5_m_per_s": 11.1, "resistivity_times_mean_free_path_1e-16_ohm_m2": 7.97, "lowest_plasma_frequency_eV": 7.25, "highest_plasma_frequency_eV": 9.18, "resistivity_times_mean_free_path_along_best_axis_1e-16_ohm_m2": 7.22, "resistivity_times_mean_free_path_along_worst_axis_1e-16_ohm_m2": 10.1}, "ground_state": {"method": "r²SCAN", "program": "dft", "energy_above_hull_meV_per_atom": 68, "magnetic_order": "none"}, "notes_on_the_results": {"notes": ["The plasma frequency is 9.18 eV in the ab plane and 7.25 along c, with a root mean square of 8.59. On their own k-mesh, these sums have 0.36 states per eV and atom at the Fermi level.", "The resistivity times λ is 7.22 × 10⁻¹⁶ Ω m² in the ab plane and 10.1 along c, with a harmonic mean of 7.97."]}, "run_times": {"this_property": ["r²SCAN single point with band energies, 14 runs (16 atoms, 196 k-points): from 7 s (bands at 44 k-points) to 37 s (bands at 1,250 k-points) on 16 vCPUs (AMD EPYC), summing to 4.2 min.", "BoltzTraP2, band interpolation and Boltzmann transport, 5 runs (16 atoms, 14 bands): from 23 s (98 irreducible k-points) to 42 s (1,356 irreducible k-points) on 4 vCPUs (AMD EPYC), summing to 2.5 min.", "BoltzTraP2, band interpolation and Boltzmann transport (16 atoms, 14 bands, 3,750 irreducible k-points): 1.9 min on 32 vCPUs (AMD EPYC).", "Together these used 2.3 vCPU-hours."]}}